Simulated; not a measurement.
{"formula": "NH4PbCl3", "space_group": "R3", "property": "Bader charges", "method": {"name": "r²SCAN, with Bader's analysis of the density", "program": "our DFT code", "known_error": "In our tests on over 100 crystals, our DFT code's and VASP's mean charges of an element differed by 0.01 e in the median, and by about 0.3 e at most, in perchlorates, where our DFT code's match a calculation with all the electrons."}, "notes": ["A Bader charge is not an oxidation state: in a salt it's usually smaller, and in an alloy it also counts how the atoms share the space.", "Our own script averages the atoms' charges, and gives any maximum of the density on a bond between two like atoms of a non-metal or metalloid to those atoms.", "The values leave out spin–orbit coupling.", "The remaining notes are on the crystal's structure and ground state.", "Without spin–orbit coupling, the gap in r²SCAN of a halide of Tl or Pb is typically about 10% too narrow.", "With spin–orbit coupling a gap in r²SCAN is usually too narrow, so it needn't be nearer the real one than the gap without."], "structure": {"cell": {"a": 7.532, "c": 10.759}, "sites": [["N", "3a", 0, 0, 0], ["H", "3a", 0, 0, 0.0951], ["H", "9b", 0.1307, 0.0019, 0.9692], ["Pb", "3a", 0, 0, 0.4353], ["Cl", "9b", 0.0125, 0.4269, 0.9192]], "relaxed_in": "r²SCAN", "starting_structure": "a calculated one from the Open Quantum Materials Database"}, "values": {"mean_charges_e": {"N": -1.15, "H": 0.49, "Pb": 1.34, "Cl": -0.72}, "mean_basin_volumes_Å3": {"N": 17.0, "H": 3.1, "Pb": 24.9, "Cl": 34.8}}, "ground_state": {"method": "r²SCAN", "program": "our DFT code", "energy_above_hull_meV_per_atom": 24, "magnetic_order": "none"}, "notes_on_the_results": {"notes": ["The basins leave out 10% of the cell, where the density is under 0.001 electrons per bohr³."]}, "run_times": {"this_property": ["Our DFT code, r²SCAN single point with Bader charges (9 atoms, 250 k-points): 17 s on 4 vCPUs (Intel Xeon)."]}}